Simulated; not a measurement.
{"formula": "MgPt2Al2", "space_group": "Pmmn", "property": "Bader charges", "method": {"name": "r²SCAN, with Bader's analysis of the density", "program": "our DFT code", "known_error": "In our tests on over 100 crystals, our DFT code's and VASP's mean charges of an element differed by 0.01 e in the median, and by about 0.3 e at most, in perchlorates, where our DFT code's match a calculation with all the electrons."}, "notes": ["Sites are numbered by element in the order of the structure's list, and are given only where an element's atoms differ by 0.05 e or more.", "A Bader charge is not an oxidation state: in a salt it's usually smaller, and in an alloy it also counts how the atoms share the space.", "Our own script averages the atoms' charges, and gives any maximum of the density on a bond between two like atoms of a non-metal or metalloid to those atoms.", "Electrons between the atoms, as in an electride, count as an atom's unless the density has a maximum there.", "The values leave out spin–orbit coupling."], "values": {"mean_charges_e": {"Mg": 1.61, "Pt": -2.71, "Al": 1.91}, "charges_of_unlike_sites_e": {"Pt1": -1.98, "Pt2": -3.45, "Al1": 1.96, "Al2": 1.86}, "mean_basin_volumes_Å3": {"Mg": 5.4, "Pt": 31.4, "Al": 7.3}}, "structure": {"origin_choice": 2, "cell": {"a": 4.146, "b": 4.282, "c": 9.335}, "sites": [["Mg", "2a", 0.25, 0.25, 0.1847], ["Pt", "2b", 0.25, 0.75, 0.0031], ["Pt", "2b", 0.25, 0.75, 0.3462], ["Al", "2a", 0.25, 0.25, 0.5011], ["Al", "2a", 0.25, 0.25, 0.8271]], "relaxed_in": "r²SCAN", "starting_structure": "a calculated one from the Alexandria database"}, "ground_state": {"method": "r²SCAN", "program": "our DFT code", "energy_above_hull_meV_per_atom": 80, "magnetic_order": "none"}, "run_times": {"this_property": ["Our DFT code, r²SCAN single point with Bader charges (10 atoms, 576 k-points): 39 s on 4 vCPUs (AMD EPYC)."]}}